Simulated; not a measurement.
{"material": "amorphous SiO₂/largely crystalline HfO₂ with an oxide layer of 75% Mo and 25% Ta", "family": "dipole layers between amorphous silica and largely crystalline hafnia", "design": {"dopant": "Ta", "codopant": "Mo", "share": 75}, "added_cations_1e14_per_cm2": {"Mo": 5.44, "Ta": 1.81}, "method": "Learned potentials made this structure. NEP89 quenched the two films, and PET-MAD relaxed them, and then, with every mass set to 25 u, melted the middle of the stack at 5000 K, held it at 3200 K for 4.5 ps, cooled it to 1400 K in 9 ps and then to 100 K, and relaxed it. r²SCAN at 500 eV (PAW, Γ point, dipole correction) then relaxed it for up to 12 steps, towards 0.12 eV/Å. Atoms tagged 0 stayed where the potentials put them, and those tagged 2 moved as one body. The undoped stacks' and crystalline oxides' values were calculated beforehand in the DFT code, with the same PAW files. A threshold shift is the vacuum step of a blank, which is the same stack with a layer of HfO₂, less this stack's.", "check_against_measurements": "This method missed its check: for six elements, differences between mean shifts were 0.32 V off, where 0.25 was allowed and predicting no change gives 0.44. That supports a large change's direction, and not its size. The other quantities are unchecked. No measured shift was compared for Mo.", "limits": "There is no silicon channel, gate metal or fixed charge, and the layer was put at the interface by hand. The potentials have no explicit long-range electrostatics. PET-MAD's energies favour large dipoles more than r²SCAN's do, so it probably exaggerates differences between layers. The slab's free faces can set its gap. The melt's height is fixed by an assumed volume for each oxide, which the added thickness mostly repeats.", "note": "This is one small glass. Its step scatters from glass to glass by 0.6 to 1.2 V, depending on the layer, so only the mean of many is a prediction. A state's shares are as the DFT code divides it among the atoms, and another division would give other shares.", "zero_of_the_shifts": "The blank only adds HfO₂ to HfO₂, which should shift nothing, yet its vacuum step lies 0.26 ± 0.05 V from that of the stack with no layer, for an unknown cause. So the zero of these shifts is unsure by about that much, and those from the blank were mostly more negative than the measured ones.", "threshold_shift_of_all_cells_V": {"mean": -0.42, "standard_error": 0.08, "cells": 127, "mean_from_the_stack_with_no_layer": -0.156}, "r2SCAN": {"vacuum_step_hafnia_less_silica_eV": -0.585, "slab_gap_eV": 1.575, "highest_filled_state_shares": {"O": 0.93, "Si": 0.04, "Hf": 0.0, "Mo": 0.02, "Ta": 0.01}, "lowest_empty_state_shares": {"O": 0.34, "Si": 0.0, "Hf": 0.02, "Mo": 0.64, "Ta": 0.0}, "threshold_shift_V": -0.71, "largest_force_left_eV_per_angstrom": 1.161, "dopants": {"Mo": {"effective_coordination_number": 4.04, "oxygen_bond_angstrom": 1.788, "share_of_its_oxygens_on_Si": 0.21, "share_of_its_oxygens_on_Hf": 0.33}, "Ta": {"effective_coordination_number": 4.63, "oxygen_bond_angstrom": 1.92, "share_of_its_oxygens_on_Si": 0.22, "share_of_its_oxygens_on_Hf": 0.33}}, "Si_O_Si_bridges": 43, "oxygens_on_one_Si": 9, "O_O_bonds": 0}, "structure_from_the_learned_potentials": {"cell_angstrom": [10.5, 10.5, 31.0], "elements": "O O Si O O O O Si O O O Si O O O Si O Si Si O O O O O O O Si O Si Si O O O Si O O Si O Si O Si O O O O Si O O Si O Si O O O O Si O O Si O O Si Si O O Si Si O Si Si O O O O Hf O O O O O O O O O Hf Hf O Hf Hf O O Hf O Hf O O O Hf O Hf Hf O O O O O O Hf Hf O O O Hf Hf O O Hf O Hf O O Hf O O O Hf O O O O Hf Hf O Hf O O O Hf O O O O Hf Hf O O O O O O O O O O Mo O O Ta O O Mo O O Mo O O Mo O O Mo O O Mo Ta O", "tags": "1000100110000110010010110010011010101111100110011111001110000100111100112212111222122212111221121121212122212211121212112222122111122211211121211111111111111111111111111111111", "positions_angstrom": [[6.463, 9.124, 10.104], [10.329, 9.98, 5.656], [3.38, 1.358, 6.359], [6.757, 5.049, 8.553], [0.644, 9.305, 10.202], [6.169, 8.656, 5.855], [4.841, 9.188, 8.038], [3.521, 7.048, 10.501], [9.208, 4.894, 11.433], [3.032, 5.545, 5.43], [8.821, 7.913, 5.732], [7.364, 7.682, 6.399], [7.902, 3.769, 6.584], [8.396, 7.245, 10.22], [1.539, 2.226, 13.182], [0.332, 0.782, 6.474], [10.494, 8.426, 7.764], [4.182, 2.063, 9.358], [10.331, 9.633, 8.853], [9.469, 2.91, 8.58], [8.064, 2.635, 10.862], [4.723, 3.605, 9.18], [4.374, 6.179, 9.394], [4.756, 0.666, 9.975], [10.488, 4.592, 6.876], [1.016, 7.548, 5.465], [8.109, 2.354, 9.306], [3.54, 8.05, 6.093], [9.413, 3.357, 7.019], [3.807, 5.663, 13.388], [9.498, 2.711, 13.113], [0.295, 0.471, 8.078], [6.932, 1.775, 8.532], [10.304, 8.426, 6.134], [3.743, 6.253, 11.883], [1.853, 0.997, 6.038], [1.003, 8.103, 11.234], [7.666, 6.584, 12.612], [2.272, 3.134, 14.316], [7.296, 4.008, 13.028], [0.09, 1.549, 12.716], [9.912, 2.078, 6.152], [6.963, 6.157, 6.095], [6.061, 5.093, 11.082], [0.96, 4.532, 9.357], [3.625, 4.202, 6.197], [1.872, 6.428, 7.596], [0.241, 2.11, 11.02], [7.764, 8.492, 9.422], [3.991, 8.604, 10.44], [5.478, 4.985, 9.586], [10.288, 0.057, 12.769], [3.558, 1.579, 7.966], [3.666, 2.724, 5.507], [2.023, 10.377, 14.588], [4.992, 9.582, 9.614], [1.91, 8.544, 12.497], [4.324, 0.111, 5.892], [2.386, 6.914, 6.112], [5.187, 4.408, 6.564], [7.48, 7.823, 7.998], [8.909, 6.512, 11.56], [4.714, 9.126, 6.436], [2.556, 3.998, 7.42], [10.27, 7.288, 11.914], [8.552, 3.549, 12.137], [6.558, 5.388, 12.621], [1.206, 3.768, 15.405], [6.7, 4.818, 6.941], [1.29, 4.928, 7.832], [5.72, 6.597, 17.504], [8.776, 9.756, 9.265], [6.374, 5.775, 25.505], [1.124, 8.529, 23.744], [2.789, 3.406, 20.248], [1.116, 5.801, 23.553], [6.474, 1.893, 21.639], [4.606, 0.403, 16.581], [5.402, 5.694, 13.682], [4.628, 8.53, 23.733], [4.626, 0.555, 23.548], [6.374, 0.524, 25.5], [4.009, 8.956, 14.863], [2.871, 5.776, 25.499], [9.876, 9.648, 24.042], [8.122, 1.812, 25.138], [2.633, 3.496, 18.074], [8.123, 7.06, 25.135], [1.131, 0.824, 21.487], [3.128, 2.169, 15.301], [10.23, 3.573, 18.01], [4.624, 1.813, 25.131], [4.622, 3.279, 23.742], [4.636, 0.94, 21.481], [6.331, 4.653, 21.608], [9.874, 8.213, 25.57], [4.091, 5.04, 19.626], [8.223, 0.777, 21.472], [6.372, 8.216, 25.557], [4.583, 6.126, 21.397], [4.624, 7.065, 25.126], [8.221, 4.782, 19.71], [6.372, 2.966, 25.566], [4.612, 2.495, 20.063], [1.12, 3.276, 23.742], [9.871, 5.771, 25.505], [8.13, 8.525, 23.744], [6.28, 8.788, 20.201], [9.869, 4.395, 24.035], [9.87, 2.964, 25.562], [2.618, 9.046, 18.088], [4.397, 4.442, 16.374], [8.054, 6.012, 21.423], [2.87, 4.397, 24.035], [8.328, 2.2, 19.937], [2.877, 8.215, 25.556], [2.955, 8.789, 20.215], [9.877, 0.523, 25.514], [9.977, 3.38, 20.22], [2.934, 4.704, 21.894], [2.871, 2.965, 25.562], [2.877, 9.648, 24.031], [8.129, 0.55, 23.557], [4.625, 5.8, 23.549], [9.89, 9.917, 21.93], [1.122, 1.812, 25.134], [2.878, 0.524, 25.499], [4.625, 0.75, 13.538], [6.372, 9.923, 21.903], [2.844, 1.968, 21.742], [6.546, 3.148, 19.995], [6.374, 4.397, 24.036], [8.12, 3.272, 23.742], [1.121, 7.062, 25.134], [9.937, 1.964, 21.765], [7.729, 7.205, 19.489], [8.121, 5.8, 23.553], [1.143, 6.122, 21.414], [9.754, 4.672, 21.877], [2.905, 9.955, 21.912], [1.119, 0.554, 23.553], [7.434, 0.41, 16.077], [6.38, 9.648, 24.031], [9.933, 8.774, 20.068], [6.212, 4.385, 18.305], [1.126, 2.188, 19.902], [2.745, 6.314, 17.462], [1.106, 4.72, 20.06], [3.292, 4.144, 13.59], [8.478, 5.828, 16.991], [1.135, 7.968, 15.768], [2.968, 2.491, 10.44], [6.407, 7.219, 21.655], [2.93, 6.601, 14.327], [3.742, 0.416, 14.923], [1.91, 7.082, 10.324], [2.859, 7.254, 21.681], [1.366, 7.835, 17.666], [4.626, 7.564, 19.903], [1.35, 7.368, 19.678], [4.278, 5.416, 17.727], [1.034, 1.331, 17.066], [4.622, 10.096, 19.982], [1.426, 3.412, 10.727], [6.446, 1.647, 18.414], [6.449, 9.203, 18.121], [7.353, 5.88, 18.222], [1.433, 4.55, 11.942], [10.15, 8.447, 18.086], [6.3, 0.285, 17.317], [8.185, 9.805, 20.036], [1.108, 9.906, 20.066], [1.158, 3.005, 17.141], [2.291, 8.419, 14.346], [9.791, 7.177, 21.317]]}, "structure_after_r2SCAN": {"cell_angstrom": [10.5, 10.5, 31.0], "elements": "O O Si O O O O Si O O O Si O O O Si O Si Si O O O O O O O Si O Si Si O O O Si O O Si O Si O Si O O O O Si O O Si O Si O O O O Si O O Si O O Si Si O O Si Si O Si Si O O O O Hf O O O O O O O O O Hf Hf O Hf Hf O O Hf O Hf O O O Hf O Hf Hf O O O O O O Hf Hf O O O Hf Hf O O Hf O Hf O O Hf O O O Hf O O O O Hf Hf O Hf O O O Hf O O O O Hf Hf O O O O O O O O O O Mo O O Ta O O Mo O O Mo O O Mo O O Mo O O Mo Ta O", "tags": "1000100110000110010010110010011010101111100110011111001110000100111100112212111222122212111221121121212122212211121212112222122111122211211121211111111111111111111111111111111", "positions_angstrom": [[6.486, 8.996, 10.12], [10.329, 9.98, 5.656], [3.38, 1.358, 6.359], [6.757, 5.049, 8.553], [0.656, 9.377, 10.204], [6.169, 8.656, 5.855], [4.841, 9.188, 8.038], [3.551, 7.156, 10.549], [9.427, 4.986, 11.655], [3.032, 5.545, 5.43], [8.821, 7.913, 5.732], [7.364, 7.682, 6.399], [7.902, 3.769, 6.584], [8.549, 7.192, 10.18], [1.422, 3.044, 13.892], [0.332, 0.782, 6.474], [10.494, 8.426, 7.764], [4.302, 2.023, 9.311], [10.331, 9.633, 8.853], [9.469, 2.91, 8.58], [8.284, 2.77, 10.963], [4.723, 3.605, 9.18], [4.346, 6.18, 9.476], [4.934, 0.66, 9.927], [10.488, 4.592, 6.876], [1.016, 7.548, 5.465], [8.127, 2.507, 9.415], [3.54, 8.05, 6.093], [9.413, 3.357, 7.019], [3.968, 6.412, 13.616], [9.419, 2.743, 13.362], [0.295, 0.471, 8.078], [6.89, 1.968, 8.715], [10.304, 8.426, 6.134], [3.919, 6.649, 12.015], [1.853, 0.997, 6.038], [1.082, 8.265, 11.323], [7.712, 6.717, 12.54], [2.466, 3.842, 14.786], [7.358, 4.182, 13.072], [0.358, 1.94, 13.33], [9.912, 2.078, 6.152], [6.963, 6.157, 6.095], [6.072, 5.135, 11.11], [0.974, 4.483, 9.357], [3.625, 4.202, 6.197], [1.872, 6.428, 7.596], [0.568, 2.279, 11.562], [7.818, 8.422, 9.436], [3.968, 8.711, 10.386], [5.477, 4.994, 9.618], [10.958, 0.418, 13.698], [3.558, 1.579, 7.966], [3.666, 2.724, 5.507], [2.981, 11.369, 13.672], [5.066, 9.575, 9.594], [1.972, 8.928, 12.486], [4.324, 0.111, 5.892], [2.386, 6.914, 6.112], [5.187, 4.408, 6.564], [7.48, 7.823, 7.998], [9.04, 6.595, 11.613], [4.714, 9.126, 6.436], [2.556, 3.998, 7.42], [10.321, 7.486, 12.001], [8.663, 3.658, 12.3], [6.59, 5.532, 12.63], [1.651, 4.32, 16.094], [6.7, 4.818, 6.941], [1.29, 4.928, 7.832], [6.396, 7.916, 17.59], [8.775, 9.729, 9.274], [6.735, 7.024, 25.756], [1.485, 9.778, 23.995], [3.109, 4.583, 20.477], [1.477, 7.051, 23.804], [6.811, 3.119, 21.924], [5.833, 1.548, 16.016], [5.538, 5.948, 13.765], [4.989, 9.78, 23.984], [4.988, 1.805, 23.798], [6.736, 1.774, 25.751], [4.503, 9.992, 14.852], [3.233, 7.026, 25.75], [10.238, 10.898, 24.293], [8.484, 3.061, 25.388], [3.056, 4.153, 18.441], [8.484, 8.31, 25.386], [1.443, 2.001, 21.742], [3.679, 2.851, 15.16], [10.432, 4.515, 18.386], [4.985, 3.063, 25.382], [4.984, 4.529, 23.993], [4.97, 2.178, 21.763], [6.698, 5.89, 21.859], [10.235, 9.463, 25.82], [4.302, 6.304, 19.823], [8.561, 2.004, 21.736], [6.733, 9.466, 25.807], [4.969, 7.338, 21.618], [4.985, 8.315, 25.377], [8.685, 6.093, 19.991], [6.733, 4.216, 25.817], [4.969, 3.755, 20.407], [1.481, 4.526, 23.992], [10.232, 7.021, 25.756], [8.491, 9.775, 23.995], [6.653, 10.062, 20.411], [10.23, 5.645, 24.286], [10.232, 4.214, 25.813], [3.057, 10.423, 18.346], [4.754, 5.697, 16.956], [8.476, 7.271, 21.697], [3.232, 5.646, 24.286], [8.613, 3.423, 20.214], [3.238, 9.465, 25.807], [3.326, 10.014, 20.444], [10.238, 1.773, 25.764], [10.272, 4.605, 20.509], [3.306, 5.948, 22.127], [3.232, 4.215, 25.812], [3.238, 10.898, 24.282], [8.491, 1.8, 23.808], [4.986, 7.05, 23.8], [10.243, 11.133, 22.164], [1.483, 3.062, 25.384], [3.24, 1.774, 25.749], [5.611, 1.661, 13.238], [6.754, 11.144, 22.147], [3.135, 3.182, 21.976], [6.866, 4.386, 20.269], [6.735, 5.647, 24.287], [8.482, 4.522, 23.993], [1.482, 8.312, 25.384], [10.274, 3.193, 22.039], [8.273, 8.572, 19.682], [8.482, 7.05, 23.804], [1.56, 7.348, 21.613], [10.12, 5.927, 22.157], [3.245, 11.179, 22.162], [1.48, 1.803, 23.804], [8.515, 1.676, 16.924], [6.742, 10.898, 24.282], [10.291, 9.986, 20.22], [6.552, 5.908, 18.847], [1.392, 3.339, 20.104], [3.278, 7.747, 17.689], [1.445, 5.891, 20.305], [3.067, 5.17, 14.118], [9.025, 6.93, 17.285], [1.808, 9.377, 15.84], [3.001, 2.258, 10.329], [6.797, 8.451, 21.812], [3.486, 7.774, 14.328], [4.633, 1.344, 14.57], [1.933, 7.146, 10.46], [3.279, 8.491, 21.899], [1.878, 9.206, 17.792], [5.045, 8.731, 20.012], [1.818, 8.566, 19.823], [4.817, 6.889, 18.102], [1.199, 2.009, 17.657], [4.984, 11.306, 20.286], [1.644, 3.373, 10.693], [6.641, 3.07, 18.49], [6.78, 10.626, 18.383], [7.893, 7.225, 18.486], [2.234, 4.495, 11.777], [10.614, 9.65, 18.255], [6.945, 1.651, 17.485], [8.558, 11.067, 20.264], [1.474, 11.082, 20.318], [1.418, 3.676, 17.838], [2.644, 9.557, 14.185], [10.217, 8.407, 21.507]]}, "run_times": ["melt and quench of 2 cells with the learned potential PET-MAD, 64 runs (175 atoms): 2,414 to 6,155 s each on 4 vCPUs (AMD EPYC, Intel Xeon).", "r²SCAN relaxation, 128 runs (175 atoms): 132 to 1,248 s each on 16 vCPUs (AMD EPYC, Intel Xeon).", "HSE06 single point, 4 runs (175 atoms): 655 to 1,782 s each on 16 vCPUs (AMD EPYC, Intel Xeon)."]}